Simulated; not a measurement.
{"formula": "PbHfO3", "space_group": "Pbam", "property": "the elastic constants, and the bulk, shear and Young's moduli", "method": {"name": "small strains, starting from the crystal as relaxed in rVV10", "program": "VASP 6.6.1", "run_in": "rVV10", "as_run": ["VASP strained the relaxed crystal, in rVV10."], "in_general": "The cell is strained slightly along each independent direction, its atoms are relaxed, and the elastic constants are read from the stresses, in the ground state's own method and magnetic order. The moduli are Hill's means for a dense polycrystal at 0 K. They say how a perfect crystal gives at first, and nothing of when it yields or breaks. Our DFT code, VASP or ABINIT gives the forces and stresses, and our own scripts fit the constants to them. Outside our DFT code they also relax the atoms, and they correct VASP's stress for its cutoff."}, "notes": ["VASP strained the relaxed crystal, in rVV10."], "structure": {"cell": {"a": 5.906, "b": 11.853, "c": 8.278}, "sites": [["Pb", "4g", 0.2199, 0.1291, 0], ["Pb", "4h", 0.2194, 0.1221, 0.5], ["Hf", "8i", 0.2453, 0.3754, 0.2504], ["O", "4e", 0, 0, 0.2949], ["O", "4f", 0, 0.5, 0.2759], ["O", "4g", 0.2139, 0.9065, 0], ["O", "4h", 0.2357, 0.8426, 0.5], ["O", "8i", 0.0218, 0.2419, 0.2167]], "relaxed_in": "rVV10", "starting_structure": "a measured one from the Crystallography Open Database"}, "values": {"bulk_modulus_in_GPa": 132, "shear_modulus_in_GPa": 74, "Young's_modulus_in_GPa": 188}, "notes_on_the_results": {"notes": ["Elastic constants in GPa (atoms relaxed under strains of about 1%, x along a and y in the plane of a and b): C₁₁ = 213, C₁₂ = 89.0, C₁₃ = 60.2, C₂₂ = 254, C₂₃ = 89.5, C₃₃ = 252, C₄₄ = 71.3, C₅₅ = 64.3, C₆₆ = 79.1.", "A polycrystal, by Hill's mean: bulk modulus 132 GPa, shear modulus 74.5 GPa, Young's modulus 188 GPa, Poisson's ratio 0.26."]}, "run_times": {"this_calculation": ["The learned potential PET-OMat, finite-difference Hessian to precondition DFT's relaxation, 7 runs (40 atoms): 12 to 20 s each on 4 vCPUs, summing to 2.2 min.", "VASP, rVV10 relaxation in a fixed cell for the elastic constants, 7 runs (40 atoms, 36 k-points): from 19 min (3 steps) to 46 min (8 steps) on 32 vCPUs, summing to 3.1 h.", "Together these used 100 vCPU-hours."]}}